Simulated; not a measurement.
{"formula": "Y8P4Se3", "space_group": "C2/m", "property": "Bader charges", "method": {"name": "r²SCAN, with Bader's analysis of the density", "program": "our DFT code", "known_error": "In our tests on over 100 crystals, our DFT code's and VASP's mean charges of an element differed by 0.01 e in the median, and by about 0.3 e at most, in perchlorates, where our DFT code's match a calculation with all the electrons."}, "notes": ["Sites are numbered by element in the order of the structure's list, and are given only where an element's atoms differ by 0.05 e or more.", "A Bader charge is not an oxidation state: in a salt it's usually smaller, and in an alloy it also counts how the atoms share the space.", "Our own script averages the atoms' charges, and gives any maximum of the density on a bond between two like atoms of a non-metal or metalloid to those atoms.", "Electrons between the atoms, as in an electride, count as an atom's unless the density has a maximum there."], "values": {"mean_charges_e": {"Y": 1.64, "P": -2.06, "Se": -1.62}, "charges_of_unlike_sites_e": {"Y1": 1.58, "Y2": 1.8, "Y3": 1.51, "Y4": 1.64, "P1": -2.02, "P2": -2.12, "P3": -2.05, "Se1": -1.58, "Se2": -1.63}, "mean_basin_volumes_Å3": {"Y": 18.3, "P": 31.7, "Se": 31.5}}, "structure": {"cell": {"a": 11.349, "b": 11.371, "c": 8.03, "beta": 134.87}, "sites": [["Y", "4g", 0, 0.2441, 0], ["Y", "4h", 0, 0.2427, 0.5], ["Y", "4i", 0.236, 0, 0.4844], ["Y", "4i", 0.242, 0, 0.9897], ["P", "2a", 0, 0, 0], ["P", "2c", 0, 0, 0.5], ["P", "4e", 0.25, 0.25, 0], ["Se", "2d", 0, 0.5, 0.5], ["Se", "4f", 0.25, 0.25, 0.5]], "relaxed_in": "r²SCAN", "starting_structure": "a calculated one from the Alexandria database"}, "ground_state": {"method": "r²SCAN", "program": "our DFT code", "energy_above_hull_meV_per_atom": 41, "magnetic_order": "none"}, "run_times": {"this_property": ["Our DFT code, r²SCAN single point with Bader charges (15 atoms, 6×6×6 k-mesh): 20 s on 16 vCPUs (AMD EPYC)."]}}